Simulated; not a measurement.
{"formula": "K2PdF6", "space_group": "P-3m1", "property": "spin–orbit splittings at the band edges", "method": {"name": "r²SCAN with spin–orbit coupling", "program": "dft", "known_error": "In our tests on 11 semiconductors with no atom heavier than tellurium, r²SCAN's split-off energies were typically 5% under the measured ones (in Carrier and Wei, arXiv:cond-mat/0403409), while its gaps are usually too narrow, and its spin splittings have had only one test against measurement (Sakano et al., arXiv:1205.3005)."}, "notes": ["The bands, and so the gap, were made self-consistent with spin–orbit coupling, with no atom moved.", "The crystal has an inversion, which with time reversal keeps every level twofold, so no band's spins are split.", "The remaining notes are on the crystal's structure and ground state.", "In our tests on compounds of Rh, Ir, Pd, Pt or Au with oxygen or a halogen, the gap in r²SCAN was typically 30 to 50% narrower than HSE06's, which may itself be too wide."], "caution": "The crystal's structure or ground state is in some doubt; see the notes after the results.", "structure": {"cell": {"a": 5.709, "c": 4.616}, "sites": [["K", "2d", "1/3", "2/3", 0.2835], ["Pd", "1a", 0, 0, 0], ["F", "6i", 0.1627, 0.8373, 0.7736]], "relaxed_in": "r²SCAN", "starting_structure": "a calculated one from the Materials Project"}, "values": {"r²SCAN_gap_without_the_coupling_eV": 2.61, "r²SCAN_gap_with_the_coupling_eV": 2.59, "valence_top_at": "H", "conduction_bottom_at": "L", "valence_spin_splitting_meV": 0, "valence_spin_splitting_coefficient_α_eV_Å": 0, "conduction_spin_splitting_meV": 0, "conduction_spin_splitting_coefficient_α_eV_Å": 0}, "ground_state": {"method": "r²SCAN", "program": "dft", "energy_above_hull_meV_per_atom": 0, "magnetic_order": "none"}, "notes_on_the_results": {"notes": ["Without the coupling, the valence edge at H has three levels within 291 meV. With it, the second pair of levels there lies 287 meV lower than the first, and the third 399 meV lower. The closest fit to one threefold level has a split-off energy of 210 meV, with the reverse of the coupling's sign in p orbitals. That doesn't count as a value, since unrelated levels can fit an energy so far under their spread by chance.", "Without the coupling, the conduction edge isn't a threefold level that lies clear of the other bands, so it gets no split-off energy.", "The remaining notes are on the crystal's structure and ground state.", "Learned potentials relaxed some other structures of this formula and put them higher, and DFT didn't calculate them, so one may still be lower."]}, "run_times": {"this_property": ["r²SCAN+SOC single point with band energies (9 atoms, 80 k-points, with a search for the band edges over many further k-points): 8 s on 16 vCPUs (Intel Xeon)."]}}